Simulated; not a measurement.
{"material": "amorphous Al₁O₁.₂₉N₀.₁₄ on AlGaAs₂", "family": "amorphous insulators on silicon, germanium and other cubic channels", "design": {"channel": "AlGaAs2", "host": "Al", "guest": null, "share": 0.4, "nitrogen": 0.1}, "what": "one periodic stack of amorphous Al₁O₁.₂₉N₀.₁₄ and AlGaAs₂(001), with two interfaces", "formula": "Al90Ga24As40N10O96", "method": "A stack is periodic, with two abrupt interfaces on AlGaAs₂(001), and has no native oxide, interlayer, hydrogen or fixed charge. Both of the channel's faces end in Al and Ga. The insulator has just enough extra anions to take the electrons of the faces' cut bonds. The channel is an unstrained, ordered cell of eight atoms, and not a random alloy. The insulator was melted and quenched between the faces by the learned potential PET-MAD, with every mass set to 25 u, under restraints that keep the channel whole, its back bonds free of anions, the anions apart and the film unpolarised. Then r²SCAN relaxed it for up to about eight steps at one k-point, with the channel's inner planes held, and lined up the two sides by the potentials at their atoms. The insulator's edges are medians over 6 cells of the glass alone, which PET-MAD quenched and r²SCAN relaxed. They are from PBE0 with 1/ε∞ of exact exchange, in one snapshot of PET-MAD's zero-point and 300 K vibrations. The channel's edges are HSE06's at r²SCAN's lattice, with the valence edge raised as spin–orbit coupling raises r²SCAN's. The code is our DFT code, but for the channel's lattice and spin–orbit shift and the glass's ε∞, which are VASP's.", "check_against_measurements": {"summary": "This method failed its check, against internal photoemission from one group on 12 channels and photoemission from seven groups on silicon. Between channels, a change in the insulator's conduction edge over the channel's valence edge was 0.68 eV off (root mean square), where 0.5 was allowed and predicting no change gives 0.70. A change of insulator was 0.69 eV off for electrons, against 0.64, and 0.87 for holes, against 0.92. Without silica, both were about twice as far off as predicting no change. Against internal photoemission, the conduction edges of insulators other than silica lay 0.5 eV too low on silicon, on average, and 0.5 eV too high on germanium. Barriers for holes were 0.7 eV too high on average, and Al₂O₃'s and HfO₂'s on silicon 0.9 to 2.3 eV too high. Nine of the alloy channels weren't compared, SiGe among them. The channel's gap, which the barrier for electrons subtracts, is unchecked, as are the density, the permittivity and the bonds.", "properties": {}}, "caveats": ["The potential feels no long-range field, and it sets where the ions near the interface end up, and so the interface's dipole. Melting eight pairs again in r²SCAN moved their mean barriers by up to 0.7 eV, and the standard errors leave that out.", "A stack has a gap if r²SCAN gives it over 0.3 eV at its one k-point. The others are averaged in, and the mean is unsound if they are the majority.", "By our own rule, a cell is partly crystallised if its cations' strongest Bragg peak is over half a perfect crystal's. Glassy ones have 0.15 to 0.4 of it, and some lie between.", "The hybrid's gaps of these glasses can miss those of real films by about 2 eV either way. Silica's is 9.9 eV against a measured 8.9 (Afanas'ev and Stesmans, 2000)."], "this_stack": {"electron_barrier_ev": 1.105, "hole_barrier_ev": 3.638, "r2scan_gap_at_one_k_point_ev": 2.009}, "mean_of_all_stacks": {"electron_barrier_ev": 1.257, "hole_barrier_ev": 3.487, "percent_with_a_gap": 100.0}, "partly_crystallised": false, "strongest_bragg_peak_of_the_cations": 0.201, "mean_atom_of_the_channel_faces": {"bonds_to_insulator_anions": 1.938, "bonds_to_insulator_cations": 0.375, "bonds_along_the_face": 0.0, "share_with_under_four_bonds": 0.188}, "largest_force_left_ev_angstrom": 0.067, "quench_ps": 14.1, "structure_from_learned_potential": {"lattice_angstrom": [[11.347, 0.0, 0.0], [0.0, 11.347, 0.0], [0.0, 0.0, 31.136]], "sites_fractional": [["Al", 0.9854, 0.9921, 0.4562], ["Ga", 0.2965, 0.277, 0.4574], ["Al", 0.9892, 0.4129, 0.4844], ["Ga", 0.265, 0.7389, 0.4488], ["Al", 0.5569, 0.0279, 0.4691], ["Ga", 0.7508, 0.2372, 0.4482], ["Al", 0.4954, 0.4868, 0.4547], ["Ga", 0.7756, 0.776, 0.4388], ["As", 0.1248, 0.3736, 0.4196], ["As", 0.4009, 0.1253, 0.416], ["As", 0.1321, 0.877, 0.4129], ["As", 0.3885, 0.6197, 0.4043], ["As", 0.6301, 0.3794, 0.4091], ["As", 0.8849, 0.1223, 0.4053], ["As", 0.6209, 0.8911, 0.4084], ["As", 0.8939, 0.6145, 0.4145], ["Al", 0.008, 0.2558, 0.3654], ["Ga", 0.2584, 0.0074, 0.368], ["Al", 0.0022, 0.7482, 0.3663], ["Ga", 0.2464, 0.4991, 0.3654], ["Al", 0.5036, 0.2516, 0.3648], ["Ga", 0.7518, 0.0038, 0.3623], ["Al", 0.5061, 0.7568, 0.3627], ["Ga", 0.7588, 0.5105, 0.3657], ["As", 0.1246, 0.125, 0.3189], ["As", 0.3754, 0.375, 0.3189], ["As", 0.1246, 0.625, 0.3189], ["As", 0.3754, 0.875, 0.3189], ["As", 0.6246, 0.125, 0.3189], ["As", 0.8754, 0.375, 0.3189], ["As", 0.6246, 0.625, 0.3189], ["As", 0.8754, 0.875, 0.3189], ["Al", 0.0, 0.0, 0.2733], ["Ga", 0.25, 0.25, 0.2733], ["Al", 0.0, 0.5, 0.2733], ["Ga", 0.25, 0.75, 0.2733], ["Al", 0.5, 0.0, 0.2733], ["Ga", 0.75, 0.25, 0.2733], ["Al", 0.5, 0.5, 0.2733], ["Ga", 0.75, 0.75, 0.2733], ["As", 0.1246, 0.375, 0.2278], ["As", 0.3754, 0.125, 0.2278], ["As", 0.1246, 0.875, 0.2278], ["As", 0.3754, 0.625, 0.2278], ["As", 0.6246, 0.375, 0.2278], ["As", 0.8754, 0.125, 0.2278], ["As", 0.6246, 0.875, 0.2278], ["As", 0.8754, 0.625, 0.2278], ["Al", 0.0, 0.25, 0.1822], ["Ga", 0.25, 0.0, 0.1822], ["Al", 0.0, 0.75, 0.1822], ["Ga", 0.25, 0.5, 0.1822], ["Al", 0.5, 0.25, 0.1822], ["Ga", 0.75, 0.0, 0.1822], ["Al", 0.5, 0.75, 0.1822], ["Ga", 0.75, 0.5, 0.1822], ["As", 0.1246, 0.125, 0.1367], ["As", 0.3754, 0.375, 0.1367], ["As", 0.1246, 0.625, 0.1367], ["As", 0.3754, 0.875, 0.1367], ["As", 0.6246, 0.125, 0.1367], ["As", 0.8754, 0.375, 0.1367], ["As", 0.6246, 0.625, 0.1367], ["As", 0.8754, 0.875, 0.1367], ["Al", 0.0052, 0.9967, 0.0902], ["Ga", 0.2516, 0.2436, 0.0911], ["Al", 0.0011, 0.4993, 0.0909], ["Ga", 0.2572, 0.7486, 0.0897], ["Al", 0.5023, 0.9976, 0.089], ["Ga", 0.7435, 0.2567, 0.0911], ["Al", 0.5058, 0.5017, 0.0908], ["Ga", 0.7523, 0.75, 0.0885], ["As", 0.118, 0.363, 0.0477], ["As", 0.3851, 0.1353, 0.0415], ["As", 0.1342, 0.8761, 0.0394], ["As", 0.3969, 0.6358, 0.046], ["As", 0.6305, 0.3881, 0.0421], ["As", 0.8751, 0.1288, 0.0503], ["As", 0.6183, 0.8635, 0.0418], ["As", 0.8934, 0.6292, 0.0394], ["Al", 0.9648, 0.2681, 0.9998], ["Ga", 0.272, 0.0008, 0.9954], ["Al", 0.067, 0.7038, 0.9957], ["Ga", 0.2689, 0.4858, 0.0166], ["Al", 0.484, 0.2919, 0.9944], ["Ga", 0.7487, 0.0036, 0.0082], ["Al", 0.4881, 0.7613, 0.9795], ["Ga", 0.7756, 0.4979, 0.993], ["O", 0.297, 0.993, 0.9392], ["O", 0.7589, 0.553, 0.5299], ["Al", 0.247, 0.4751, 0.6925], ["O", 0.2584, 0.8828, 0.6575], ["Al", 0.0132, 0.3986, 0.5727], ["Al", 0.5712, 0.2563, 0.5733], ["Al", 0.2208, 0.0563, 0.7917], ["Al", 0.0342, 0.4355, 0.8487], ["N", 0.1648, 0.3527, 0.7172], ["O", 0.8157, 0.9181, 0.6418], ["Al", 0.186, 0.8827, 0.6065], ["O", 0.2926, 0.9072, 0.7929], ["O", 0.7503, 0.0412, 0.7309], ["O", 0.0129, 0.2876, 0.6242], ["Al", 0.0429, 0.0751, 0.8598], ["Al", 0.3747, 0.2668, 0.6268], ["O", 0.74, 0.9517, 0.554], ["Al", 0.2644, 0.2509, 0.8494], ["Al", 0.0505, 0.831, 0.897], ["O", 0.3446, 0.4956, 0.7369], ["O", 0.1933, 0.054, 0.7343], ["Al", 0.2403, 0.6653, 0.9377], ["O", 0.0462, 0.9435, 0.6015], ["O", 0.1924, 0.2386, 0.7908], ["O", 0.1632, 0.3538, 0.9477], ["Al", 0.3011, 0.3345, 0.7573], ["O", 0.3365, 0.1119, 0.8284], ["Al", 0.7611, 0.3972, 0.5285], ["Al", 0.6446, 0.4877, 0.8482], ["O", 0.6918, 0.1821, 0.5992], ["O", 0.5475, 0.2324, 0.9503], ["Al", 0.7197, 0.6316, 0.6275], ["Al", 0.8287, 0.3881, 0.7963], ["Al", 0.6178, 0.4539, 0.7432], ["O", 0.3494, 0.7459, 0.7231], ["O", 0.9641, 0.3759, 0.8934], ["O", 0.9044, 0.773, 0.5587], ["Al", 0.8341, 0.2582, 0.6131], ["Al", 0.3949, 0.8739, 0.7524], ["O", 0.3694, 0.4217, 0.4807], ["O", 0.8892, 0.1114, 0.6091], ["O", 0.412, 0.8042, 0.8678], ["Al", 0.9066, 0.0729, 0.9294], ["Al", 0.4819, 0.4801, 0.6443], ["O", 0.3301, 0.5184, 0.5698], ["O", 0.4517, 0.7976, 0.5763], ["N", 0.0701, 0.0233, 0.8076], ["Al", 0.7951, 0.8717, 0.8509], ["O", 0.4131, 0.9916, 0.7164], ["N", 0.9601, 0.2183, 0.7243], ["O", 0.1448, 0.1779, 0.879], ["Al", 0.5129, 0.1182, 0.732], ["Al", 0.5377, 0.2796, 0.8981], ["O", 0.3507, 0.3875, 0.8144], ["Al", 0.4087, 0.9066, 0.916], ["O", 0.9333, 0.7828, 0.8623], ["O", 0.5525, 0.6499, 0.9456], ["N", 0.296, 0.698, 0.5038], ["Al", 0.5821, 0.8913, 0.5606], ["O", 0.0847, 0.5144, 0.6003], ["Al", 0.0428, 0.7149, 0.8274], ["O", 0.8429, 0.3493, 0.4826], ["O", 0.1618, 0.7893, 0.859], ["O", 0.0006, 0.1783, 0.9553], ["O", 0.5886, 0.4283, 0.7989], ["O", 0.7111, 0.7619, 0.4958], ["Al", 0.8212, 0.4595, 0.6913], ["O", 0.5129, 0.9522, 0.5147], ["O", 0.016, 0.9756, 0.9061], ["O", 0.5675, 0.6085, 0.7422], ["O", 0.5493, 0.216, 0.8429], ["O", 0.6689, 0.2608, 0.7306], ["Al", 0.772, 0.172, 0.8558], ["O", 0.9138, 0.15, 0.8779], ["Al", 0.6989, 0.932, 0.7743], ["Al", 0.9849, 0.9152, 0.7782], ["Al", 0.3615, 0.5522, 0.5173], ["O", 0.8424, 0.9369, 0.7998], ["N", 0.1862, 0.6029, 0.6648], ["Al", 0.4761, 0.5697, 0.9048], ["Al", 0.8893, 0.6146, 0.5543], ["N", 0.7672, 0.5391, 0.933], ["O", 0.858, 0.3579, 0.5711], ["Al", 0.818, 0.9262, 0.6992], ["O", 0.9836, 0.5195, 0.5264], ["Al", 0.6243, 0.2876, 0.6751], ["O", 0.9619, 0.9514, 0.7209], ["Al", 0.2955, 0.7865, 0.8295], ["Al", 0.0463, 0.1063, 0.6129], ["O", 0.8621, 0.3598, 0.9739], ["O", 0.7806, 0.4499, 0.7466], ["O", 0.7735, 0.3356, 0.659], ["Al", 0.8211, 0.3921, 0.9169], ["Al", 0.0691, 0.2933, 0.7622], ["Al", 0.2701, 0.0277, 0.6857], ["N", 0.7699, 0.0199, 0.9511], ["Al", 0.6516, 0.9605, 0.9152], ["Al", 0.5413, 0.7682, 0.8362], ["O", 0.5596, 0.024, 0.782], ["O", 0.5869, 0.6338, 0.8632], ["O", 0.6589, 0.1358, 0.4778], ["Al", 0.4913, 0.078, 0.6302], ["O", 0.3695, 0.2868, 0.8935], ["O", 0.7182, 0.8134, 0.8998], ["O", 0.4043, 0.6375, 0.6448], ["Al", 0.407, 0.6316, 0.7587], ["Al", 0.0724, 0.2728, 0.9159], ["O", 0.0263, 0.0735, 0.4993], ["Al", 0.113, 0.1767, 0.5217], ["O", 0.0641, 0.3213, 0.5253], ["O", 0.7316, 0.0205, 0.866], ["O", 0.0926, 0.5743, 0.8393], ["Al", 0.657, 0.6977, 0.7078], ["O", 0.5456, 0.4364, 0.8883], ["Al", 0.69, 0.6692, 0.917], ["Al", 0.5199, 0.7017, 0.6132], ["Al", 0.2894, 0.7259, 0.6719], ["Al", 0.0367, 0.3226, 0.6803], ["Al", 0.6416, 0.6496, 0.5251], ["Al", 0.2287, 0.5823, 0.6048], ["O", 0.6211, 0.3458, 0.5339], ["O", 0.0281, 0.7695, 0.7777], ["O", 0.4718, 0.7713, 0.7858], ["O", 0.6187, 0.7422, 0.6554], ["O", 0.6705, 0.8287, 0.8183], ["O", 0.6508, 0.7338, 0.5741], ["O", 0.9851, 0.381, 0.7982], ["Al", 0.4865, 0.3101, 0.8025], ["Al", 0.3065, 0.0983, 0.5539], ["Al", 0.817, 0.8551, 0.5217], ["O", 0.8819, 0.8856, 0.4721], ["O", 0.1778, 0.3863, 0.8594], ["O", 0.3476, 0.1281, 0.6528], ["O", 0.2739, 0.9446, 0.5623], ["Al", 0.488, 0.0725, 0.8337], ["O", 0.1601, 0.1443, 0.5755], ["O", 0.116, 0.0893, 0.6631], ["O", 0.5199, 0.5775, 0.5021], ["O", 0.3491, 0.7691, 0.9512], ["N", 0.3155, 0.5505, 0.9021], ["O", 0.5115, 0.9997, 0.883], ["O", 0.7964, 0.2312, 0.8015], ["O", 0.9912, 0.7426, 0.6481], ["O", 0.7567, 0.5962, 0.683], ["O", 0.8589, 0.5871, 0.6086], ["Al", 0.0478, 0.079, 0.7136], ["N", 0.4339, 0.2446, 0.7531], ["Al", 0.0236, 0.5934, 0.6477], ["O", 0.5647, 0.4297, 0.691], ["O", 0.3151, 0.6346, 0.81], ["O", 0.5876, 0.9733, 0.6105], ["Al", 0.319, 0.7962, 0.548], ["O", 0.1802, 0.5971, 0.9848], ["O", 0.5275, 0.3285, 0.6246], ["Al", 0.2618, 0.5151, 0.8436], ["O", 0.2634, 0.1745, 0.5053], ["O", 0.5372, 0.8888, 0.9497], ["O", 0.7228, 0.8263, 0.7289], ["Al", 0.9332, 0.8399, 0.6127], ["O", 0.9703, 0.4689, 0.6801], ["O", 0.5885, 0.5529, 0.6117], ["O", 0.3776, 0.4021, 0.9783], ["O", 0.722, 0.2874, 0.8908], ["Al", 0.2982, 0.3908, 0.9273], ["Al", 0.7992, 0.1847, 0.7449], ["O", 0.7943, 0.4793, 0.8391], ["O", 0.2194, 0.7379, 0.5896], ["O", 0.3344, 0.4028, 0.6503], ["N", 0.4325, 0.1692, 0.5807], ["O", 0.0929, 0.7431, 0.94], ["Al", 0.7466, 0.0295, 0.6035], ["O", 0.5648, 0.1396, 0.6756]]}, "structure_after_r2scan": {"lattice_angstrom": [[11.347, 0.0, 0.0], [0.0, 11.347, 0.0], [0.0, 0.0, 31.136]], "sites_fractional": [["Al", 0.9757, 0.9861, 0.4571], ["Ga", 0.2844, 0.2699, 0.4582], ["Al", 0.9743, 0.4081, 0.4849], ["Ga", 0.2571, 0.7339, 0.4492], ["Al", 0.5464, 0.0191, 0.469], ["Ga", 0.7407, 0.2295, 0.4486], ["Al", 0.4829, 0.4796, 0.4544], ["Ga", 0.7715, 0.7697, 0.4391], ["As", 0.116, 0.3681, 0.4208], ["As", 0.3939, 0.1235, 0.4165], ["As", 0.1271, 0.875, 0.4138], ["As", 0.3823, 0.617, 0.4043], ["As", 0.6249, 0.3764, 0.4098], ["As", 0.8789, 0.1184, 0.406], ["As", 0.6179, 0.8854, 0.4086], ["As", 0.891, 0.6114, 0.4144], ["Al", 0.0033, 0.2512, 0.3657], ["Ga", 0.2554, 0.0048, 0.368], ["Al", 0.9998, 0.7461, 0.3663], ["Ga", 0.2413, 0.4945, 0.3656], ["Al", 0.5003, 0.249, 0.365], ["Ga", 0.748, 0.0, 0.3623], ["Al", 0.5027, 0.7531, 0.3628], ["Ga", 0.7557, 0.507, 0.3657], ["As", 0.1246, 0.125, 0.3189], ["As", 0.3754, 0.375, 0.3189], ["As", 0.1246, 0.625, 0.3189], ["As", 0.3754, 0.875, 0.3189], ["As", 0.6246, 0.125, 0.3189], ["As", 0.8754, 0.375, 0.3189], ["As", 0.6246, 0.625, 0.3189], ["As", 0.8754, 0.875, 0.3189], ["Al", 0.0, 0.0, 0.2733], ["Ga", 0.25, 0.25, 0.2733], ["Al", 0.0, 0.5, 0.2733], ["Ga", 0.25, 0.75, 0.2733], ["Al", 0.5, 0.0, 0.2733], ["Ga", 0.75, 0.25, 0.2733], ["Al", 0.5, 0.5, 0.2733], ["Ga", 0.75, 0.75, 0.2733], ["As", 0.1246, 0.375, 0.2278], ["As", 0.3754, 0.125, 0.2278], ["As", 0.1246, 0.875, 0.2278], ["As", 0.3754, 0.625, 0.2278], ["As", 0.6246, 0.375, 0.2278], ["As", 0.8754, 0.125, 0.2278], ["As", 0.6246, 0.875, 0.2278], ["As", 0.8754, 0.625, 0.2278], ["Al", 0.0, 0.25, 0.1822], ["Ga", 0.25, 0.0, 0.1822], ["Al", 0.0, 0.75, 0.1822], ["Ga", 0.25, 0.5, 0.1822], ["Al", 0.5, 0.25, 0.1822], ["Ga", 0.75, 0.0, 0.1822], ["Al", 0.5, 0.75, 0.1822], ["Ga", 0.75, 0.5, 0.1822], ["As", 0.1246, 0.125, 0.1367], ["As", 0.3754, 0.375, 0.1367], ["As", 0.1246, 0.625, 0.1367], ["As", 0.3754, 0.875, 0.1367], ["As", 0.6246, 0.125, 0.1367], ["As", 0.8754, 0.375, 0.1367], ["As", 0.6246, 0.625, 0.1367], ["As", 0.8754, 0.875, 0.1367], ["Al", 0.0029, 0.9972, 0.0903], ["Ga", 0.2491, 0.2443, 0.0917], ["Al", 0.9987, 0.4998, 0.0909], ["Ga", 0.254, 0.7504, 0.0903], ["Al", 0.5001, 0.9984, 0.0892], ["Ga", 0.742, 0.2565, 0.0913], ["Al", 0.5051, 0.5014, 0.0908], ["Ga", 0.7501, 0.7506, 0.0893], ["As", 0.111, 0.3585, 0.0482], ["As", 0.3778, 0.1321, 0.0419], ["As", 0.1276, 0.8728, 0.0398], ["As", 0.3902, 0.6337, 0.0462], ["As", 0.6234, 0.3829, 0.0415], ["As", 0.8701, 0.1259, 0.0499], ["As", 0.6103, 0.8585, 0.0429], ["As", 0.8847, 0.6268, 0.0396], ["Al", 0.9582, 0.2651, 0.9991], ["Ga", 0.2611, 0.9989, 0.9962], ["Al", 0.0568, 0.7001, 0.9972], ["Ga", 0.2605, 0.4831, 0.0181], ["Al", 0.4723, 0.286, 0.995], ["Ga", 0.7377, 0.0007, 0.0093], ["Al", 0.4726, 0.7529, 0.9804], ["Ga", 0.7658, 0.4936, 0.9935], ["O", 0.284, 0.9898, 0.9401], ["O", 0.7401, 0.5431, 0.531], ["Al", 0.2279, 0.4648, 0.6932], ["O", 0.2384, 0.8721, 0.6581], ["Al", 0.9938, 0.3923, 0.5725], ["Al", 0.5535, 0.2458, 0.5742], ["Al", 0.2016, 0.0451, 0.7924], ["Al", 0.0145, 0.4283, 0.8491], ["N", 0.1458, 0.3416, 0.7179], ["O", 0.797, 0.9115, 0.643], ["Al", 0.1666, 0.873, 0.6068], ["O", 0.2724, 0.8953, 0.7933], ["O", 0.7295, 0.0341, 0.732], ["O", 0.9938, 0.2764, 0.6255], ["Al", 0.0247, 0.0647, 0.8605], ["Al", 0.3553, 0.2562, 0.627], ["O", 0.7221, 0.9431, 0.5545], ["Al", 0.2454, 0.2416, 0.8497], ["Al", 0.0315, 0.8213, 0.8979], ["O", 0.3233, 0.4852, 0.7382], ["O", 0.1737, 0.0441, 0.7351], ["Al", 0.225, 0.6583, 0.9385], ["O", 0.027, 0.9339, 0.6026], ["O", 0.1732, 0.2288, 0.7915], ["O", 0.1444, 0.3454, 0.9485], ["Al", 0.2814, 0.3244, 0.7579], ["O", 0.3172, 0.1008, 0.829], ["Al", 0.7435, 0.3874, 0.5289], ["Al", 0.6261, 0.4785, 0.849], ["O", 0.6737, 0.1735, 0.6008], ["O", 0.5305, 0.223, 0.9506], ["Al", 0.7014, 0.6138, 0.6302], ["Al", 0.8107, 0.38, 0.7977], ["Al", 0.6005, 0.4376, 0.7437], ["O", 0.3307, 0.7335, 0.7237], ["O", 0.946, 0.367, 0.8936], ["O", 0.8849, 0.7647, 0.5604], ["Al", 0.8172, 0.2493, 0.6139], ["Al", 0.3745, 0.8608, 0.7531], ["O", 0.3566, 0.4148, 0.4803], ["O", 0.8711, 0.1023, 0.6086], ["O", 0.3933, 0.7964, 0.8684], ["Al", 0.891, 0.0656, 0.9303], ["Al", 0.4622, 0.4707, 0.6445], ["O", 0.3123, 0.5104, 0.57], ["O", 0.4282, 0.7955, 0.5801], ["N", 0.0508, 0.0124, 0.8082], ["Al", 0.7753, 0.8642, 0.8516], ["O", 0.3919, 0.9793, 0.7172], ["N", 0.9402, 0.209, 0.7251], ["O", 0.1271, 0.1676, 0.879], ["Al", 0.4873, 0.1058, 0.733], ["Al", 0.5164, 0.271, 0.8989], ["O", 0.3309, 0.3766, 0.8155], ["Al", 0.3923, 0.8985, 0.9175], ["O", 0.914, 0.7749, 0.8627], ["O", 0.5353, 0.6413, 0.9461], ["N", 0.2828, 0.69, 0.5043], ["Al", 0.5622, 0.8829, 0.5611], ["O", 0.0662, 0.5037, 0.6015], ["Al", 0.0231, 0.7062, 0.8277], ["O", 0.8291, 0.3435, 0.4833], ["O", 0.142, 0.7802, 0.8593], ["O", 0.9857, 0.1714, 0.955], ["O", 0.5696, 0.4179, 0.7999], ["O", 0.7032, 0.7512, 0.4949], ["Al", 0.8045, 0.4475, 0.6934], ["O", 0.4979, 0.9432, 0.5143], ["O", 0.9988, 0.9664, 0.9068], ["O", 0.5484, 0.5954, 0.743], ["O", 0.5289, 0.2065, 0.8441], ["O", 0.6517, 0.2603, 0.7314], ["Al", 0.7542, 0.164, 0.8571], ["O", 0.8965, 0.1405, 0.8782], ["Al", 0.6781, 0.9234, 0.7753], ["Al", 0.9645, 0.9046, 0.7787], ["Al", 0.3477, 0.5437, 0.5175], ["O", 0.8223, 0.9258, 0.8001], ["N", 0.1681, 0.5932, 0.6654], ["Al", 0.4583, 0.5603, 0.9059], ["Al", 0.8691, 0.6068, 0.5552], ["N", 0.7523, 0.5326, 0.9335], ["O", 0.8405, 0.3482, 0.5716], ["Al", 0.7962, 0.9182, 0.7003], ["O", 0.9655, 0.5134, 0.5274], ["Al", 0.6043, 0.2786, 0.6756], ["O", 0.9408, 0.9424, 0.7218], ["Al", 0.2766, 0.776, 0.8305], ["Al", 0.0277, 0.0975, 0.6134], ["O", 0.8519, 0.3558, 0.9745], ["O", 0.7642, 0.442, 0.7484], ["O", 0.7548, 0.3263, 0.6597], ["Al", 0.8045, 0.3849, 0.9179], ["Al", 0.0497, 0.283, 0.7631], ["Al", 0.2486, 0.0172, 0.686], ["N", 0.7539, 0.0133, 0.9519], ["Al", 0.6347, 0.9527, 0.9165], ["Al", 0.5218, 0.7586, 0.837], ["O", 0.5388, 0.0149, 0.783], ["O", 0.568, 0.6248, 0.864], ["O", 0.6509, 0.1248, 0.4775], ["Al", 0.473, 0.0679, 0.6319], ["O", 0.3492, 0.2784, 0.8944], ["O", 0.7, 0.8053, 0.9006], ["O", 0.3877, 0.6282, 0.6453], ["Al", 0.3893, 0.6197, 0.7596], ["Al", 0.056, 0.2653, 0.9152], ["O", 0.0143, 0.068, 0.5002], ["Al", 0.099, 0.1724, 0.5226], ["O", 0.0491, 0.3164, 0.5258], ["O", 0.7133, 0.0129, 0.8666], ["O", 0.0736, 0.5662, 0.8398], ["Al", 0.6377, 0.6864, 0.7089], ["O", 0.5265, 0.4273, 0.8889], ["Al", 0.6729, 0.6611, 0.9178], ["Al", 0.503, 0.6932, 0.6129], ["Al", 0.2716, 0.7153, 0.6723], ["Al", 0.0178, 0.3125, 0.6813], ["Al", 0.6266, 0.6428, 0.5237], ["Al", 0.2096, 0.5727, 0.6051], ["O", 0.6044, 0.333, 0.5342], ["O", 0.0084, 0.7591, 0.7778], ["O", 0.4523, 0.7599, 0.7866], ["O", 0.6046, 0.7296, 0.6553], ["O", 0.6496, 0.8215, 0.8194], ["O", 0.6236, 0.728, 0.5715], ["O", 0.9667, 0.3721, 0.7989], ["Al", 0.467, 0.3002, 0.8036], ["Al", 0.2895, 0.0884, 0.5544], ["Al", 0.8024, 0.8488, 0.5222], ["O", 0.8727, 0.8794, 0.4732], ["O", 0.1572, 0.377, 0.8602], ["O", 0.3285, 0.1183, 0.6541], ["O", 0.2522, 0.9357, 0.5623], ["Al", 0.4687, 0.0624, 0.8351], ["O", 0.1434, 0.1371, 0.5765], ["O", 0.0963, 0.0786, 0.6639], ["O", 0.5052, 0.5695, 0.5017], ["O", 0.3335, 0.7629, 0.9516], ["N", 0.2971, 0.5415, 0.9032], ["O", 0.4943, 0.9904, 0.8842], ["O", 0.7766, 0.2235, 0.8026], ["O", 0.9698, 0.7318, 0.6496], ["O", 0.7379, 0.583, 0.6851], ["O", 0.8392, 0.5766, 0.6094], ["Al", 0.0278, 0.069, 0.7144], ["N", 0.415, 0.2352, 0.7541], ["Al", 0.0055, 0.5837, 0.649], ["O", 0.5437, 0.4202, 0.6913], ["O", 0.2964, 0.6239, 0.8113], ["O", 0.5703, 0.9654, 0.6113], ["Al", 0.3001, 0.7872, 0.5491], ["O", 0.1692, 0.5933, 0.9866], ["O", 0.5073, 0.3185, 0.625], ["Al", 0.2429, 0.505, 0.8451], ["O", 0.2496, 0.1681, 0.5063], ["O", 0.5214, 0.8808, 0.9512], ["O", 0.7005, 0.8179, 0.7295], ["Al", 0.9137, 0.8307, 0.6143], ["O", 0.9524, 0.4589, 0.6811], ["O", 0.5703, 0.5427, 0.6119], ["O", 0.3646, 0.3959, 0.9786], ["O", 0.7056, 0.2805, 0.8915], ["Al", 0.2804, 0.382, 0.9291], ["Al", 0.7784, 0.1777, 0.746], ["O", 0.7757, 0.4725, 0.8399], ["O", 0.1986, 0.7281, 0.5899], ["O", 0.3145, 0.3926, 0.6505], ["N", 0.4152, 0.1573, 0.582], ["O", 0.0777, 0.7352, 0.9408], ["Al", 0.7285, 0.0209, 0.6039], ["O", 0.5452, 0.1304, 0.6778]]}, "definitions": "The barrier for holes is the channel's valence edge less the insulator's, and that for electrons is the insulator's conduction edge less the channel's. By our own rule, the glass's valence edge passes over one filled level for every 20 anions, which in oxides usually puts it 0.2 to 0.7 eV under the highest, and with nitrogen can put it further. Its conduction edge passes over up to as many empty levels that are spread over fewer than ten atoms.", "run_times": ["r²SCAN and HSE06 on the channel's crystal in our DFT code (8 atoms): 41 s on 16 vCPUs (AMD EPYC).", "melt, quench and vibrations of the glass with PET-MAD, 6 runs (124 atoms): 1,336 to 3,092 s each on 4 vCPUs (AMD EPYC, Intel Xeon).", "r²SCAN relaxation of the glass in our DFT code, 6 runs (124 atoms): 96 to 401 s each on 16 vCPUs (AMD EPYC, Intel Xeon).", "levels of the glass in our DFT code, once with HSE06 and twice with dielectric-dependent PBE0, 6 runs (124 atoms): 102 to 258 s each on 16 vCPUs (AMD EPYC, Intel Xeon).", "melt and quench of the insulator on the channel with PET-MAD, 10 runs (260 atoms): 708 to 3,206 s each on 16 vCPUs (AMD EPYC, Intel Xeon).", "r²SCAN relaxation of the stack in our DFT code, 10 runs (260 atoms): 185 to 437 s each on 16 vCPUs (AMD EPYC, Intel Xeon)."]}